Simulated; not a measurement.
{"title": "Ligand exchange on a hydrogen-ended face, on Ge(111), with one H on each top Ge atom: TiCl₄ binds at Ge–H and loses Cl as HCl", "sort": "ligand exchange on a hydrogen-ended face", "process": "Steps of this sort occur in a precursor's half-cycle of atomic layer deposition. These molecules and this surface are one of many combinations that were calculated for comparison, and need not be a working process.", "equation": "Ge–H* + TiCl₄ → Ge–TiCl₃* + HCl", "notation": "A star marks what is bound to the surface.", "surface": "Ge(111), with one H on each top Ge atom", "molecules": ["TiCl₄, titanium tetrachloride", "HCl, hydrogen chloride"], "series": [{"series": "on several surfaces: TiCl₄ binds at X–H and loses Cl as HCl", "what_changes": "the surface", "here": "Ge(111), with one H on each top Ge atom"}, {"series": "on Ge(111), with one H on each top Ge atom: MCl₄ binds at Ge–H and loses Cl as HCl", "what_changes": "the central atom M", "here": "Ti"}, {"series": "on Ge(111), with one H on each top Ge atom: TiL₄ binds at Ge–H and loses L as HL", "what_changes": "the ligand L", "here": "Cl"}], "method": {"slab": "The slab was cut from the bulk crystal, with 3 bilayers and an H-capped back. The lowest bilayer and its H are held. The cell has r²SCAN+rVV10's own lattice constants. For this record DFT relaxed all but the 27 held atoms of the slab's 72 (Ge₅₄H₁₈), in a periodic cell of 12.00 by 12.00 Å at 120° (1.25 nm²) that is 27.5 Å high.", "dft": "Plane-wave PAW DFT in our DFT code, with a cutoff of 510 eV (around which the plane waves fade out), a 2×2 mesh of k-points shifted from Γ by 0.5 and 0.5 of a step, Gaussian smearing of 0.01 eV and a dipole correction. Each gas is one molecule in a box, at the same cutoff. Structures were converged on r²SCAN+rVV10's own forces, to 0.03 eV/Å unless a doubt says otherwise, by our optimiser, in which a learned potential only chooses the next point. Each energy is then a single point with a search for lower electronic states, magnetic ones included. The values in HSE06-D3(BJ), rev-vdW-DF2 and RPBE are such single points on r²SCAN+rVV10's structures, and not those methods' own minima or saddles. RPBE has no dispersion term, so can put a state that dispersion binds, as it does a large adsorbed molecule, far too high. The values on a finer k-mesh are single points on the same structures. VASP 6.6.1 repeated r²SCAN+rVV10's single points, with its own PAW datasets and a cutoff of 600 eV.", "search": "Paths were searched with the potential PET-MAD (PET-MAD-S 1.6, learned from r²SCAN without spin), with D3(BJ) added. From 2 choices of reacting atoms it relaxed 196 poses with the bonds half made, tried to climb from 8 of them to saddles, and drove the bonds from 20 other starts, and found 27 paths, repeats included. A second learned potential made 123 further searches for saddles and relaxed 200 poses of the adsorbed gas. 5 of the lowest paths were then tried in DFT. The record gives one that runs downhill from the gas if there is one, and otherwise the lowest, preferring those without side reactions. Each saddle has a negative curvature in DFT, and was followed down on both sides. A lower path, or another reaction altogether, may exist. Any barrier between the gas and the path's start wasn't searched for in DFT.", "clusters": "A value “on a cluster” is the slab's in HSE06-D3(BJ), plus the named method's less HSE06-D3(BJ)'s on H10Cl4Ge4Ti, which is cut from each structure around the reacting atoms, with H on its 9 cut bonds. A gas is its own cluster. Those runs are our DFT code's, all-electron and scalar-relativistic, with the functionals in x2c-TZVPPall with added diffuse functions, and with no counterpoise correction. Whatever the cluster leaves out, such as most of a molecule's binding by dispersion, stays the hybrid's. As a test of the cut, the change from r²SCAN+rVV10 to HSE06-D3(BJ) in the barrier differs by 0.05 eV between cluster and slab, or 3% of that value.", "zero_point_terms": "They are harmonic, from the vibrations of 10 atoms at and around the reacting bonds, with all the others held. Each is for r²SCAN+rVV10's own states, and needn't suit a method whose value is between others.", "warnings": "The optimiser's points go through the program's interface for dynamics, which can warn of a trajectory's energy whenever the search jumps to an unrelated structure. A real change of electronic state at a given structure shows against its single point, and is then listed as a doubt."}, "known_errors": ["This sort of step hasn't been checked against measurements. Where 17 of our saddles' energies from the gas were set against experiments, mostly for small molecules on silicon and metals, r²SCAN+rVV10 was off by 0.38 eV on average (70% of their mean size), and too low in 16. On the same structures the error was 0.30 eV (55%) in rev-vdW-DF2, 0.28 eV (51%) in RPBE.", "In 97 random steps of this kind, searched with one potential, a second search with twice the tries found a path more than 0.1 eV lower, or one with no barrier, in 16, where barriers averaged 0.9 eV. Three slower ones hadn't ended, and neither search can find a mechanism that wasn't among its routes.", "On our structures, mostly of non-metals, VASP's single points repeated 133 of r²SCAN+rVV10's barriers to 0.008 eV on average (1% of their mean size), and 159 reaction energies to 0.012 eV (1%). A finer k-mesh moved such values by under 0.01 eV on average (under 1%), and by 0.17 eV at most.", "Energies are electronic ones, extrapolated to no smearing, with no zero-point, thermal or entropy terms and no spin–orbit coupling. They hold for this slab and coverage, and the slab's size wasn't varied for this case."], "reacting_bonds": {"site_and_mechanism": "at a GeH bonded to three Ge, with that group's own hydrogen", "bonds_to_form": ["H67–Cl75", "Ti73–Ge49"], "bonds_to_break": ["Ge49–H67"], "bonds_free_to_break_or_stay": ["Ti73–Cl75"]}, "outcome": "One saddle was found on the path.", "values": [{"quantity": "barrier", "definition": "The energy of the saddle less that of the path's start.", "eV": {"r²SCAN+rVV10": 1.63, "HSE06-D3(BJ)": 1.57, "rev-vdW-DF2": 1.56, "RPBE": 2.02, "ωB97M-V on a cluster": 1.8, "r²SCAN+rVV10 on a finer k-mesh": 1.62, "r²SCAN+rVV10 in VASP": 1.61}, "agreement": "The slab's 3 methods with dispersion span 0.07 eV, or 4% of r²SCAN+rVV10's value.", "zero_point_term_to_add_eV": {"r²SCAN+rVV10": -0.07}}, {"quantity": "saddle's energy from the gas", "definition": "The energy of the saddle less that of the reactants apart. It's negative where the saddle lies below the gas's level.", "eV": {"r²SCAN+rVV10": 1.32, "HSE06-D3(BJ)": 1.07, "rev-vdW-DF2": 1.27, "RPBE": 2.22, "ωB97M-V on a cluster": 1.36, "r²SCAN+rVV10 on a finer k-mesh": 1.32, "r²SCAN+rVV10 in VASP": 1.29}, "agreement": "The slab's 3 methods with dispersion agree on the sign, and span 0.25 eV, or 19% of r²SCAN+rVV10's value. RPBE, without dispersion, has the same sign as r²SCAN+rVV10.", "zero_point_term_to_add_eV": {"r²SCAN+rVV10": -0.06}}, {"quantity": "reverse barrier", "definition": "The energy of the saddle less that of the path's end.", "eV": {"r²SCAN+rVV10": 0.62, "HSE06-D3(BJ)": 0.78, "rev-vdW-DF2": 0.62, "RPBE": 0.78, "ωB97M-V on a cluster": 0.97, "r²SCAN+rVV10 on a finer k-mesh": 0.62, "r²SCAN+rVV10 in VASP": 0.62}, "agreement": "The slab's 3 methods with dispersion span 0.16 eV, or 26% of r²SCAN+rVV10's value.", "zero_point_term_to_add_eV": {"r²SCAN+rVV10": -0.05}}, {"quantity": "largest rise", "definition": "Each method's own largest rise from one state to a later one, between the reactants and the products, among the states that it calculated. In r²SCAN+rVV10 it's from the path's start to the saddle.", "eV": {"r²SCAN+rVV10": 1.63, "HSE06-D3(BJ)": 1.57, "rev-vdW-DF2": 1.56, "RPBE": 2.22, "ωB97M-V on a cluster": 1.8, "r²SCAN+rVV10 on a finer k-mesh": 1.62, "r²SCAN+rVV10 in VASP": 1.61}, "agreement": "The slab's 3 methods with dispersion span 0.07 eV, or 4% of r²SCAN+rVV10's value.", "zero_point_term_to_add_eV": {"r²SCAN+rVV10": -0.07}}, {"quantity": "adsorption energy", "definition": "The energy of the path's start less that of the reactants apart. It's negative where the gas binds, before it reacts. Only places near the reacting sites were searched.", "eV": {"r²SCAN+rVV10": -0.3, "HSE06-D3(BJ)": -0.5, "rev-vdW-DF2": -0.29, "RPBE": 0.2, "ωB97M-V on a cluster": -0.44, "r²SCAN+rVV10 on a finer k-mesh": -0.3, "r²SCAN+rVV10 in VASP": -0.32}, "agreement": "The slab's 3 methods with dispersion agree on the sign, and span 0.21 eV, or 70% of r²SCAN+rVV10's value. RPBE, without dispersion, has the opposite sign to r²SCAN+rVV10.", "zero_point_term_to_add_eV": {"r²SCAN+rVV10": 0.01}}, {"quantity": "reaction energy", "definition": "The energy of the products apart less that of the reactants apart. It's negative where the step releases energy. The surface after was relaxed from this path's end, and may not be in its lowest form.", "eV": {"r²SCAN+rVV10": 0.87, "HSE06-D3(BJ)": 0.51, "rev-vdW-DF2": 0.82, "RPBE": 1.36, "ωB97M-V on a cluster": 0.59, "r²SCAN+rVV10 on a finer k-mesh": 0.87, "r²SCAN+rVV10 in VASP": 0.84}, "agreement": "The slab's 3 methods with dispersion agree on the sign, and span 0.36 eV, or 41% of r²SCAN+rVV10's value. RPBE, without dispersion, has the same sign as r²SCAN+rVV10.", "zero_point_term_to_add_eV": {"r²SCAN+rVV10": -0.04}}, {"quantity": "reaction energy before anything leaves", "definition": "The energy of the path's end less that of the reactants apart.", "eV": {"r²SCAN+rVV10": 0.7, "HSE06-D3(BJ)": 0.29, "rev-vdW-DF2": 0.65, "RPBE": 1.44, "ωB97M-V on a cluster": 0.38, "r²SCAN+rVV10 on a finer k-mesh": 0.7, "r²SCAN+rVV10 in VASP": 0.67}, "agreement": "The slab's 3 methods with dispersion agree on the sign, and span 0.41 eV, or 59% of r²SCAN+rVV10's value. RPBE, without dispersion, has the same sign as r²SCAN+rVV10.", "zero_point_term_to_add_eV": {"r²SCAN+rVV10": -0.01}}, {"quantity": "desorption energy of what leaves", "definition": "The energy of the products apart less that of the path's end. It includes the surface's relaxation afterwards, and no barrier to it was searched for.", "eV": {"r²SCAN+rVV10": 0.17, "HSE06-D3(BJ)": 0.22, "rev-vdW-DF2": 0.16, "RPBE": -0.09, "ωB97M-V on a cluster": 0.2, "r²SCAN+rVV10 on a finer k-mesh": 0.17, "r²SCAN+rVV10 in VASP": 0.17}, "agreement": "The slab's 3 methods with dispersion agree on the sign, and span 0.06 eV, or 35% of r²SCAN+rVV10's value. RPBE, without dispersion, has the opposite sign to r²SCAN+rVV10.", "zero_point_term_to_add_eV": {"r²SCAN+rVV10": -0.03}}], "rate_constants": {"about": "log₁₀ of rates in s⁻¹ over one saddle at one site, by harmonic transition-state theory. Each takes its method's energies, and r²SCAN+rVV10's quantum vibrations of the atoms that the zero-point terms cover, with those under 50 cm⁻¹ raised to that. The spread is that of the methods with dispersion. It isn't the whole error, since tunnelling, other paths, anharmonic motion and the other atoms' entropy are left out. None is given where a barrier is too low for the theory, or from a molecule that the method binds by under 3kT. They haven't been checked against measurements, and aren't rates of growth or etching.", "tables": [{"of": "From the gas over the saddle. It's for a free site and an ideal gas at 1 Torr, and holds while adsorbed molecules mostly desorb again. None is given where they would mostly fill the site.", "rates": [{"celsius": 100, "log10_per_second": {"r²SCAN+rVV10": -16.4, "HSE06-D3(BJ)": -13.0, "rev-vdW-DF2": -15.7, "RPBE": -28.6, "ωB97M-V on a cluster": -16.9}, "spread_in_decades": 3.9}, {"celsius": 200, "log10_per_second": {"r²SCAN+rVV10": -12.6, "HSE06-D3(BJ)": -9.9, "rev-vdW-DF2": -12.0, "RPBE": -22.2, "ωB97M-V on a cluster": -13.0}, "spread_in_decades": 3.1}, {"celsius": 300, "log10_per_second": {"r²SCAN+rVV10": -10.1, "HSE06-D3(BJ)": -7.8, "rev-vdW-DF2": -9.6, "RPBE": -18.0, "ωB97M-V on a cluster": -10.4}, "spread_in_decades": 2.6}, {"celsius": 400, "log10_per_second": {"r²SCAN+rVV10": -8.3, "HSE06-D3(BJ)": -6.3, "rev-vdW-DF2": -7.9, "RPBE": -15.0, "ωB97M-V on a cluster": -8.5}, "spread_in_decades": 2.2}]}, {"of": "From the path's start over the saddle. The molecule can desorb instead, so this doesn't rank gases by how readily they react.", "rates": [{"celsius": 100, "log10_per_second": {"r²SCAN+rVV10": -8.8, "HSE06-D3(BJ)": -8.0, "rev-vdW-DF2": -7.9, "RPBE": null, "ωB97M-V on a cluster": -11.1}, "spread_in_decades": 3.2}, {"celsius": 200, "log10_per_second": {"r²SCAN+rVV10": -4.3, "HSE06-D3(BJ)": -3.6, "rev-vdW-DF2": -3.6, "RPBE": null, "ωB97M-V on a cluster": -6.1}, "spread_in_decades": 2.5}, {"celsius": 300, "log10_per_second": {"r²SCAN+rVV10": -1.3, "HSE06-D3(BJ)": -0.8, "rev-vdW-DF2": -0.8, "RPBE": null, "ωB97M-V on a cluster": -2.9}, "spread_in_decades": 2.1}, {"celsius": 400, "log10_per_second": {"r²SCAN+rVV10": 0.7, "HSE06-D3(BJ)": 1.2, "rev-vdW-DF2": 1.2, "RPBE": null, "ωB97M-V on a cluster": -0.6}, "spread_in_decades": 1.8}]}, {"of": "Backwards from the path's end over the saddle. The molecule can desorb instead, so this doesn't rank gases by how readily they react.", "rates": [{"celsius": 100, "log10_per_second": {"r²SCAN+rVV10": 3.3, "HSE06-D3(BJ)": 1.1, "rev-vdW-DF2": 3.3, "RPBE": null, "ωB97M-V on a cluster": -1.5}, "spread_in_decades": 4.8}, {"celsius": 200, "log10_per_second": {"r²SCAN+rVV10": 4.8, "HSE06-D3(BJ)": 3.1, "rev-vdW-DF2": 4.8, "RPBE": null, "ωB97M-V on a cluster": 1.0}, "spread_in_decades": 3.8}, {"celsius": 300, "log10_per_second": {"r²SCAN+rVV10": null, "HSE06-D3(BJ)": 4.4, "rev-vdW-DF2": null, "RPBE": null, "ωB97M-V on a cluster": 2.7}}, {"celsius": 400, "log10_per_second": {"r²SCAN+rVV10": null, "HSE06-D3(BJ)": 5.3, "rev-vdW-DF2": null, "RPBE": null, "ωB97M-V on a cluster": 3.9}}]}]}, "notes": ["A separate search over sites and conformers found no product of this equation alone that lies more than 0.05 eV below this path's."], "states": {"about": "All of these are r²SCAN+rVV10's, unless a key names another method. An atom's number is its place in the cell, and a bonded neighbour is any atom within about 1.3 times the sum of the covalent radii, which at a saddle can be a mere contact. Energies count from the surface before the step, with any arriving gas far away. An imaginary wavenumber is from DFT's curvature along a direction that the optimiser's model gave, so its size is a lower limit. Stiff vibrations are the harmonic ones above 1300 cm⁻¹, of the atoms around the reacting bonds alone. Bader's charges are left out where their basins were doubtful, and on a slab with covalent bonds between like atoms, where their signs can mislead. Löwdin's are on another scale, and are too positive by the electrons that their orbitals miss, as their mean shows. A slab's gap and edges are those of the whole thin slab at its k-points, surface states and underside included, so they aren't the material's own. Those points omit Γ, so they can overstate even the slab's gap, and serve only to compare states. Where a molecule has no bound empty level, its LUMO is a state of its box. The dipole is the whole cell's, and is positive where its positive end is on top.", "in_order": [{"state": "the surface before the step", "is": "a minimum", "lengths_Å": {"Ge49–H67": 1.54}, "stiff_vibrations_per_cm": [2040], "bonded_neighbours_Å": {"Ge49": "H67 1.54, Ge43 2.44, Ge42 2.44, Ge40 2.44", "H67": "Ge49 1.54"}, "loewdin_charges_e": {"Ge49": 0.1, "H67": -0.02, "mean of all atoms": 0.03}, "gap_eV": {"r²SCAN+rVV10": 1.48, "HSE06-D3(BJ)": 1.82}, "band_edges_from_the_vacuum_eV": {"r²SCAN+rVV10": {"highest_filled": -4.68, "lowest_empty": -3.2}, "HSE06-D3(BJ)": {"highest_filled": -4.85, "lowest_empty": -3.02}}, "dipole_e_Å": 0.01}, {"state": "the arriving gas", "is": "a molecule of TiCl₄", "lengths_Å": {"Ti73–Cl75": 2.17}, "bonded_neighbours_Å": {"Ti73": "Cl77 2.17, Cl75 2.17, Cl76 2.17, Cl74 2.17", "Cl75": "Ti73 2.17"}, "loewdin_charges_e": {"Ti73": 1.12, "Cl75": -0.24, "mean of all atoms": 0.03}, "homo_lumo_gap_eV": {"r²SCAN+rVV10": 4.07, "HSE06-D3(BJ)": 5.11}}, {"state": "the path's start", "is": "a minimum", "energy_eV": -0.3, "lengths_Å": {"H67–Cl75": 3.03, "Ti73–Ge49": 4.4, "Ge49–H67": 1.54, "Ti73–Cl75": 2.18}, "stiff_vibrations_per_cm": [2047], "bonded_neighbours_Å": {"Ge49": "H67 1.54, Ge42 2.43, Ge43 2.43, Ge40 2.44", "H67": "Ge49 1.54", "Ti73": "Cl74 2.17, Cl77 2.18, Cl76 2.18, Cl75 2.18", "Cl75": "Ti73 2.18"}, "loewdin_charges_e": {"Ge49": 0.11, "H67": -0.07, "Ti73": 1.12, "Cl75": -0.25, "mean of all atoms": 0.03}, "gap_eV": {"r²SCAN+rVV10": 0.2, "HSE06-D3(BJ)": 0.79}, "dipole_e_Å": -0.05}, {"state": "the saddle", "is": "a saddle", "energy_eV": 1.32, "lengths_Å": {"H67–Cl75": 1.43, "Ti73–Ge49": 2.82, "Ge49–H67": 2.06, "Ti73–Cl75": 2.54}, "angles_deg": {"Ge49–H67–Cl75": 170, "Ti73–Cl75–H67": 59, "H67–Ge49–Ti73": 50, "Cl75–Ti73–Ge49": 81}, "imaginary_wavenumber_per_cm": 203, "stiff_vibrations_per_cm": [1439], "bonded_neighbours_Å": {"Ge49": "Ge43 2.48, Ge40 2.48, Ge42 2.50, Ti73 2.82", "H67": "Cl75 1.43", "Ti73": "Cl76 2.19, Cl74 2.20, Cl77 2.20, Cl75 2.54, Ge49 2.82", "Cl75": "H67 1.43, Ti73 2.54"}, "loewdin_charges_e": {"Ge49": -0.17, "H67": 0.15, "Ti73": 1.06, "Cl75": -0.15, "mean of all atoms": 0.03}, "gap_eV": {"r²SCAN+rVV10": 0.44, "HSE06-D3(BJ)": 1.08}, "dipole_e_Å": -0.26}, {"state": "the path's end", "is": "a minimum", "energy_eV": 0.7, "lengths_Å": {"H67–Cl75": 1.29, "Ti73–Ge49": 2.57, "Ge49–H67": 6.14, "Ti73–Cl75": 4.67}, "stiff_vibrations_per_cm": [2817], "bonded_neighbours_Å": {"Ge49": "Ge42 2.46, Ge43 2.46, Ge40 2.46, Ti73 2.57", "H67": "Cl75 1.29", "Ti73": "Cl74 2.18, Cl77 2.18, Cl76 2.18, Ge49 2.57", "Cl75": "H67 1.29"}, "loewdin_charges_e": {"Ge49": -0.18, "H67": 0.25, "Ti73": 1.06, "Cl75": -0.19, "mean of all atoms": 0.03}, "gap_eV": {"r²SCAN+rVV10": 0.63, "HSE06-D3(BJ)": 1.28}, "dipole_e_Å": -0.23}, {"state": "the surface after the step", "is": "a minimum", "lengths_Å": {"Ti73–Ge49": 2.57}, "bonded_neighbours_Å": {"Ge49": "Ge43 2.46, Ge42 2.46, Ge40 2.46, Ti73 2.57", "Ti73": "Cl74 2.18, Cl77 2.18, Cl76 2.18, Ge49 2.57"}, "loewdin_charges_e": {"Ge49": -0.18, "Ti73": 1.06, "mean of all atoms": 0.03}, "gap_eV": {"r²SCAN+rVV10": 0.59, "HSE06-D3(BJ)": 1.23}, "band_edges_from_the_vacuum_eV": {"r²SCAN+rVV10": {"highest_filled": -4.87, "lowest_empty": -4.28}, "HSE06-D3(BJ)": {"highest_filled": -5.04, "lowest_empty": -3.81}}, "dipole_e_Å": -0.11}, {"state": "the leaving gas", "is": "a molecule of HCl", "lengths_Å": {"H67–Cl75": 1.28}, "stiff_vibrations_per_cm": [2971], "bonded_neighbours_Å": {"H67": "Cl75 1.28", "Cl75": "H67 1.28"}, "loewdin_charges_e": {"H67": 0.28, "Cl75": -0.19, "mean of all atoms": 0.05}, "homo_lumo_gap_eV": {"r²SCAN+rVV10": 7.77, "HSE06-D3(BJ)": 8.29}}]}, "structures": {"about": "Positions in Å of the reacting groups and the atoms that hold them, with the vacuum along +z. The slab is periodic in its plane, so two bonded atoms may be printed a cell apart. The minima and saddles are r²SCAN+rVV10's.", "the path's start": "Ge40 -6.00 8.08 14.05; Ge42 -3.99 4.61 14.05; Ge43 -1.99 8.08 14.05; Ge49 -3.99 6.92 14.80; H67 -3.99 6.92 16.34; Ti73 -4.03 6.88 19.20; Cl74 -4.05 6.86 21.37; Cl75 -3.82 4.83 18.52; Cl76 -2.35 8.11 18.57; Cl77 -5.92 7.74 18.54", "the saddle": "Ge40 -5.99 8.07 14.13; Ge42 -4.00 4.63 14.08; Ge43 -2.00 8.07 14.13; Ge49 -3.99 6.93 15.04; H67 -4.00 5.52 16.54; Ti73 -3.99 7.27 17.84; Cl74 -2.07 7.13 18.90; Cl75 -4.00 4.73 17.73; Cl76 -3.98 9.43 17.43; Cl77 -5.92 7.15 18.89", "the path's end": "Ge40 -5.99 8.08 14.08; Ge42 -3.99 4.61 14.08; Ge43 -2.00 8.08 14.08; Ge49 -3.99 6.92 14.93; H67 -3.99 1.38 17.57; Ti73 -3.99 6.90 17.50; Cl74 -2.16 5.85 18.03; Cl75 -3.98 2.33 18.44; Cl76 -3.99 9.01 18.03; Cl77 -5.82 5.85 18.03"}, "run_times": ["search for the step's paths with the learned potential PET-MAD and D3(BJ) (77 atoms): 2,086 s on 16 vCPUs (AMD EPYC).", "first guesses at the step's saddles with the learned potential PET-MAD and D3(BJ) (77 atoms): 132 s on 16 vCPUs (AMD EPYC).", "searches for saddles and their ends with a learned potential, and not DFT, 3 runs (77 atoms): 3 to 76 s each on one shared H100.", "relaxations with a learned potential, and not DFT, 2 runs (75 to 77 atoms): 5 to 13 s each on one shared H100.", "checks of the proposed structures with the learned potential PET-MAD and D3(BJ), 2 runs (77 atoms): 30 to 43 s each on 8 vCPUs (AMD EPYC).", "r²SCAN+rVV10 relaxation in our DFT code, with the learned potential PET-MAD choosing the steps, 9 runs (72 to 77 atoms): 35 to 267 s each on 16 vCPUs (AMD EPYC, Intel Xeon).", "r²SCAN+rVV10 single point in our DFT code, with a search for lower electronic states, 13 runs (72 to 77 atoms): 84 to 544 s each on 16 vCPUs (AMD EPYC, Intel Xeon, Intel Xeon 6975P-C).", "r²SCAN+rVV10 relaxation of a molecule in our DFT code, with the learned potential PET-MAD choosing the steps, 2 runs (2 to 5 atoms): 15 to 19 s each on 8 vCPUs (AMD EPYC).", "r²SCAN+rVV10 single point of a molecule in our DFT code, with a search for lower electronic states, 4 runs (2 to 5 atoms): 27 to 105 s each on 8 vCPUs (AMD EPYC, AMD EPYC 9755, Intel Xeon).", "r²SCAN+rVV10 search for saddles and their ends in our DFT code, with the learned potential PET-MAD choosing the steps (77 atoms): 1,415 s on 16 vCPUs (AMD EPYC).", "search for the lowest product with the learned potential PET-MAD and D3(BJ) (77 atoms): 71 s on 16 vCPUs (Intel Xeon).", "rev-vdW-DF2 single point of a molecule in our DFT code, with a search for lower electronic states, 2 runs (2 to 5 atoms): 9 to 15 s each on 8 vCPUs (AMD EPYC).", "RPBE single point of a molecule in our DFT code, with a search for lower electronic states, 2 runs (2 to 5 atoms): 5 to 8 s each on 8 vCPUs (AMD EPYC).", "HSE06-D3(BJ) single point of a molecule in our DFT code, with a search for lower electronic states, 2 runs (2 to 5 atoms): 17 to 18 s each on 8 vCPUs (AMD EPYC, Intel Xeon).", "rev-vdW-DF2 single point in our DFT code, with a search for lower electronic states (72 atoms): 56 s on 16 vCPUs (AMD EPYC).", "RPBE single point in our DFT code, with a search for lower electronic states (72 atoms): 53 s on 16 vCPUs (AMD EPYC).", "HSE06-D3(BJ) single point in our DFT code, with a search for lower electronic states (72 atoms): 20 s on one H200.", "rev-vdW-DF2 single points on 4 structures in our DFT code, with a search for lower electronic states (77 atoms): 908 s on 16 vCPUs (Intel Xeon).", "RPBE single points on 4 structures in our DFT code, with a search for lower electronic states (77 atoms): 833 s on 16 vCPUs (Intel Xeon 6975P-C).", "HSE06-D3(BJ) single points on 4 structures in our DFT code, with a search for lower electronic states (77 atoms): 88 s on one H100.", "r²SCAN+rVV10 single points on 4 structures in our DFT code, with a search for lower electronic states (77 atoms): 1,393 s on 32 vCPUs (Intel Xeon).", "r²SCAN+rVV10 force constants by finite differences in our DFT code, 5 runs (72 to 77 atoms): 253 to 2,680 s each on 16 vCPUs (AMD EPYC, Intel Xeon).", "r²SCAN+rVV10 force constants by finite differences in our DFT code, 2 runs (2 to 5 atoms): 48 to 82 s each on 8 vCPUs (AMD EPYC, AMD EPYC 9755).", "single points of a molecule or a capped cluster in HSE06-D3(BJ), ωB97M-V, r²SCAN+rVV10, in a triple-zeta basis, in our DFT code, 7 runs (2 to 19 atoms): 4 to 60 s each on 8 vCPUs (AMD EPYC, AMD EPYC 9755, Intel Xeon)."]}